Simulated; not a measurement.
{"material": "amorphous Sb₁₉Se₄₀.₅Te₄₀.₅", "family": "chalcogenide glasses", "design": {"Ge": 0, "As": 0, "Sb": 19, "Si": 0, "Ga": 0, "chalcogens": {"Te": 50, "Se": 50}}, "nominal_atomic_percent": {"Sb": 19, "Se": 40.5, "Te": 40.5}, "method": "One small cell of this glass, which a learned potential quenched from the melt. r²SCAN-D3 in the DFT code relaxed the atoms without spin, in a cell whose volume the potential had set, and HSE06 was run on the result. A gap lies between a cell's highest filled and lowest empty levels at Γ. The gap without tail states leaves about four orbitals per hundred atoms out of each band. The formation energy is from the elements' crystals, with no correction. The quench is many orders of magnitude faster than any real melt's, and the glass has no hydrogen or pores, so a deposited film may be denser or lighter. This composition may crystallise or unmix when it is really melted. In tests r²SCAN-D3 lowered the potential's resting cells by 20 to 75 meV/atom, so the potential's structures are approximate. No glass with Sb and without Ge was compared with measurements. In such selenides this potential has given Sb four Se at 2.72 Å, where measured Ge–Ga–Sb–Se glasses have three at 2.58 Å, so this network may be its artefact.", "check_against_measurements": "None of these values has been checked against measurements.", "atoms_in_the_cell": {"Sb": 14, "Se": 32, "Te": 32}, "shows_crystalline_order": false, "formation_energy_ev_per_atom": -0.009, "r2scan_gap_ev": 0.432, "r2scan_gap_without_tail_states_ev": 1.047, "hse06_gap_ev": 0.693, "hse06_gap_without_tail_states_ev": 1.402, "relaxation": {"converged": true, "steps": 28, "energy_change_ev": -3.104, "largest_force_left_ev_per_angstrom": 0.059}, "structure_from_the_learned_potential": {"cubic_cell_side_angstrom": 13.677, "positions_angstrom": {"Sb": [[4.16, 2.069, 3.774], [10.174, 4.464, 12.39], [2.35, 3.488, 10.865], [7.509, 10.26, 3.136], [1.252, 4.236, 3.24], [8.082, 12.007, 9.016], [5.671, 0.455, 12.14], [3.671, 11.987, 0.638], [9.237, 12.862, 5.552], [3.24, 0.01, 9.21], [11.484, 13.264, 11.395], [8.484, 12.955, 0.778], [10.479, 7.836, 3.947], [13.536, 12.403, 1.054]], "Se": [[5.993, 3.775, 4.621], [1.475, 10.762, 13.547], [11.114, 5.285, 3.781], [1.993, 2.235, 8.639], [2.561, 12.906, 3.052], [4.81, 4.33, 10.5], [7.858, 10.439, 0.565], [2.164, 9.131, 10.268], [2.275, 3.007, 5.3], [10.835, 8.171, 1.364], [8.644, 0.552, 7.806], [2.532, 6.476, 3.652], [8.364, 13.576, 11.938], [7.917, 7.694, 3.603], [7.308, 6.996, 11.603], [8.776, 8.728, 10.993], [5.658, 0.846, 9.45], [0.991, 7.422, 5.199], [11.441, 11.506, 13.49], [4.587, 8.524, 13.174], [0.279, 12.614, 10.633], [10.007, 1.611, 4.481], [9.964, 11.164, 3.491], [4.969, 11.649, 11.923], [3.543, 13.641, 6.521], [8.432, 3.33, 10.819], [6.01, 0.151, 1.243], [3.154, 3.332, 1.722], [8.414, 10.567, 6.79], [6.821, 13.327, 4.503], [13.17, 10.817, 3.232], [10.474, 11.28, 9.88]], "Te": [[3.442, 6.263, 13.407], [11.734, 4.843, 6.215], [12.275, 7.011, 9.371], [12.003, 12.419, 7.154], [8.591, 5.283, 9.127], [1.861, 10.701, 4.129], [4.366, 9.467, 1.867], [12.587, 9.728, 6.404], [2.712, 1.111, 12.417], [3.565, 10.269, 8.341], [13.512, 10.181, 10.029], [6.224, 4.413, 0.631], [5.916, 9.367, 9.565], [4.216, 6.503, 7.262], [8.055, 6.457, 0.342], [5.419, 11.959, 6.226], [13.033, 1.677, 13.309], [12.324, 1.133, 3.58], [10.483, 8.396, 7.652], [11.56, 1.649, 9.135], [11.101, 7.86, 11.792], [12.481, 3.731, 10.633], [5.161, 4.025, 7.956], [7.679, 3.303, 2.722], [13.336, 5.388, 0.341], [9.186, 3.906, 6.812], [10.534, 2.4, 0.661], [13.342, 7.887, 1.603], [1.073, 6.76, 11.974], [1.228, 6.03, 7.328], [0.078, 0.434, 5.83], [6.795, 7.852, 7.422]]}}, "structure_relaxed_by_dft": {"cubic_cell_side_angstrom": 13.677, "positions_angstrom": {"Sb": [[4.17, 1.906, 3.756], [10.479, 4.545, 12.302], [2.521, 3.26, 10.908], [7.604, 10.263, 3.42], [1.409, 4.183, 2.741], [7.82, 11.884, 9.063], [5.293, 0.317, 11.891], [3.671, 11.947, 0.738], [9.451, 12.918, 5.51], [2.81, 13.467, 8.858], [10.842, 13.219, 11.725], [8.074, 13.057, 0.965], [10.661, 7.783, 3.854], [13.329, 12.274, 1.017]], "Se": [[5.595, 4.003, 4.526], [1.434, 11.152, 13.184], [11.042, 5.171, 3.808], [2.073, 2.309, 8.52], [2.205, 13.299, 2.628], [5.139, 3.626, 10.58], [7.699, 10.478, 0.813], [2.386, 10.252, 10.21], [2.206, 3.033, 5.032], [11.109, 8.18, 1.324], [8.266, 0.596, 8.004], [2.666, 6.351, 3.437], [8.112, 0.02, 12.114], [8.094, 7.683, 3.761], [7.437, 7.07, 11.846], [8.962, 8.874, 11.271], [5.287, 0.216, 9.228], [0.957, 6.903, 4.989], [11.26, 11.307, 13.466], [5.251, 8.515, 0.317], [13.419, 12.977, 10.123], [10.127, 1.5, 4.267], [10.04, 11.168, 3.585], [4.959, 11.433, 12.129], [3.455, 13.391, 6.157], [8.555, 3.587, 10.785], [5.586, 0.162, 1.275], [3.288, 2.946, 1.441], [8.672, 10.427, 6.993], [6.997, 13.372, 4.603], [13.246, 10.556, 3.087], [10.239, 11.334, 9.959]], "Te": [[3.873, 6.433, 13.528], [11.195, 4.924, 6.323], [12.891, 6.87, 9.313], [11.996, 13.221, 7.828], [8.451, 5.688, 9.234], [1.657, 11.499, 4.39], [4.108, 9.64, 2.342], [0.12, 10.506, 6.938], [2.29, 0.604, 12.011], [2.959, 9.601, 7.763], [13.511, 10.371, 10.307], [6.188, 4.241, 0.642], [5.543, 9.039, 9.328], [3.916, 6.166, 7.869], [8.367, 6.026, 0.351], [5.464, 11.853, 6.019], [13.062, 1.721, 13.195], [12.497, 0.688, 3.902], [12.107, 8.175, 6.983], [10.443, 1.606, 9.176], [11.319, 7.979, 11.512], [12.744, 3.06, 10.776], [5.225, 3.739, 7.965], [7.429, 3.267, 2.917], [0.143, 5.598, 13.67], [8.467, 4.365, 6.838], [10.541, 2.597, 0.654], [13.635, 7.955, 1.648], [1.676, 7.052, 11.878], [1.272, 5.479, 7.168], [0.036, 1.316, 6.299], [7.038, 8.356, 7.176]]}}, "run_times": ["a learned potential's quench at 0.5 K/ps in LAMMPS, 4 melts to a run, 4 runs (400 atoms): 4,528 to 5,902 s each on 4 vCPUs (AMD EPYC).", "a learned potential's quench of 6 small cells in LAMMPS (82 atoms): 258 s on 4 vCPUs (AMD EPYC).", "r²SCAN-D3 relaxation, 6 runs (78 to 82 atoms): 251 to 1,089 s each on 16 vCPUs (AMD EPYC, Intel Xeon).", "r²SCAN-D3 single point, 6 runs (78 to 82 atoms): 11 to 22 s each on 16 vCPUs (AMD EPYC, Intel Xeon).", "HSE06 single point, 6 runs (78 to 82 atoms): 34 to 69 s each on 16 vCPUs (AMD EPYC, Intel Xeon)."]}